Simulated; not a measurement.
{"formula": "CeNiC2", "space_group": "Amm2", "property": "Bader charges", "method": {"name": "r²SCAN, with Bader's analysis of the density", "program": "our DFT code", "known_error": "In our tests on over 100 crystals, our DFT code's and VASP's mean charges of an element differed by 0.01 e in the median, and by about 0.3 e at most, in perchlorates, where our DFT code's match a calculation with all the electrons."}, "notes": ["A Bader charge is not an oxidation state: in a salt it's usually smaller, and in an alloy it also counts how the atoms share the space.", "Our own script averages the atoms' charges, and gives any maximum of the density on a bond between two like atoms of a non-metal or metalloid to those atoms.", "Electrons between the atoms, as in an electride, count as an atom's unless the density has a maximum there.", "The remaining notes are on the crystal's structure and ground state.", "r²SCAN leaves the 4f electron of trivalent Ce at the Fermi level, which can make an insulator a metal. A partly filled 4f shell has several states in r²SCAN, and a calculation can end in one that is up to 0.1 eV per atom above the lowest.", "r²SCAN can give a metal moments that are too large, or that the real one lacks, and can choose the wrong order."], "caution": "The crystal's structure or ground state is in some doubt; see the notes after the results.", "structure": {"cell": {"a": 3.87, "b": 4.506, "c": 6.047}, "sites": [["Ce", "2a", 0, 0, 0], ["Ni", "2b", 0.5, 0, 0.3943], ["C", "4e", 0.5, 0.1524, 0.7036]], "relaxed_in": "r²SCAN", "starting_structure": "a calculated one from the Materials Project"}, "values": {"mean_charges_e": {"Ce": 1.67, "Ni": 0.14, "C": -0.91}, "mean_basin_volumes_Å3": {"Ce": 18.6, "Ni": 12.6, "C": 10.7}}, "ground_state": {"method": "r²SCAN", "program": "our DFT code", "energy_above_hull_meV_per_atom": 0, "magnetic_order": "antiferromagnetic", "kind_of_order_is_decided_in_this_method": false}, "notes_on_the_results": {"notes": ["The remaining notes are on the crystal's structure and ground state.", "Learned potentials relaxed some other structures of this formula and put them higher, and DFT didn't calculate them, so one may still be lower.", "The magnetic order is undecided, since the states that were compared may fill their orbitals differently."]}, "run_times": {"this_property": ["Our DFT code, r²SCAN single point with Bader charges (8 atoms, 1,008 k-points, spin-polarised): 28 s on 16 vCPUs (AMD EPYC)."]}}